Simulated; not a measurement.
{"formula": "LiMnHP2O7", "space_group": "P-1", "property": "refractive index and optical absorption", "method": {"name": "r²SCAN+U by independent particles, moved to HSE06's gap, without excitons, local fields, phonons or spin–orbit coupling", "program": "dft", "known_error": "We have no test on magnets, and in our tests on 54 other crystals with direct gaps over 1.2 eV, it missed the refractive index measured below the gap by 3% on average."}, "notes": ["In a magnet one shift for all transitions is crude, and those within an ion's own shell, which colour many such crystals, are missing.", "The onsets share the error of HSE06's gap. We have no test on such salts of divalent manganese, and in our tests on ten ionic halides without moments, to which it gave 4 to 6 eV, HSE06 was 1.1 to 2.6 eV narrower than the measured band gap.", "The remaining notes are on the crystal's structure and ground state.", "In our tests on oxides of divalent Mn or Ni, the gap in r²SCAN with a U was mostly too narrow, by up to 1.8 eV.", "r²SCAN+U can choose the wrong magnetic order, or give one to a crystal that really has none."], "values": {"refractive_index_at_long_wavelengths": 1.63, "electronic_permittivity": 2.65, "refractive_index_at_589_nm": 1.64, "refractive_index_at_589_nm_by_polarisation": {"at 45° from b": 1.62, "at 22° from a": 1.64, "at 48° from c": 1.67}, "birefringence_at_long_wavelengths": 0.048, "birefringence_at_589_nm": 0.049, "abbe_number": 73, "onset_of_direct_absorption_at_1_per_μm_eV": 6.37, "onset_above_band_gap_eV": 0.92, "onset_of_direct_absorption_at_10_per_μm_eV": 8.31, "direct_absorption_at_589_nm_per_μm": 0, "efficiency_of_an_ideal_solar_cell_0.5_μm_thick_by_direct_absorption_percent": 0.0}, "structure": {"cell": {"a": 6.496, "b": 6.462, "c": 6.577, "alpha": 88.19, "beta": 69.4, "gamma": 82.95}, "sites": [["Li", "2i", 0.2266, 0.3938, 0.343], ["Mn", "2i", 0.1046, 0.1526, 0.7757], ["H", "2i", 0.347, 0.6599, 0.9957], ["P", "2i", 0.227, 0.6577, 0.7296], ["P", "2i", 0.36, 0.892, 0.3157], ["O", "2i", 0.0537, 0.8251, 0.8629], ["O", "2i", 0.1283, 0.481, 0.6649], ["O", "2i", 0.2284, 0.0953, 0.4219], ["O", "2i", 0.2314, 0.7639, 0.2199], ["O", "2i", 0.3889, 0.7477, 0.5163], ["O", "2i", 0.3915, 0.5809, 0.8508], ["O", "2i", 0.4054, 0.0957, 0.8287]], "relaxed_in": "r²SCAN+U (U = 1.7 eV on Mn)", "starting_structure": "a calculated one from the Materials Project"}, "ground_state": {"method": "r²SCAN+U", "program": "dft", "energy_above_hull_meV_per_atom": 26, "magnetic_order": "antiferromagnetic"}, "notes_on_the_results": {"notes": ["Every transition is moved up by 1.05 eV, which makes the least direct gap 5.45 eV, as in HSE06. That is also its band gap.", "The transition across r²SCAN+U's least direct gap is forbidden or nearly so: its Kane energy 2|p|²/m is under 0.01 eV. The first transition at that point whose mean Kane energy is 1 eV or more lies 2.86 eV higher.", "Direct absorption that is under 1 per μm, but can still matter in a thick piece, begins at the least direct gap of 5.45 eV.", "Some polarisation reaches 1 per μm at 6.35 eV, and at 6.55 eV all of them do, a spread of 0.20 eV. The first polarisation lies at 31° from a and the last nearly perpendicular to the ab plane, 81° apart."]}, "run_times": {"this_property": ["HSE06 single point with band energies (48 atoms, 12 k-points, bands at 6 k-points, spin-polarised): 1.8 min on 16 vCPUs (Intel Xeon).", "r²SCAN+U single point with independent-particle optics (48 atoms, 90 k-points, 283 bands, k·p interpolation between the k-points, spin-polarised): 4.7 min on 16 vCPUs (Intel Xeon).", "r²SCAN+U single point with independent-particle optics (48 atoms, 90 k-points, 1 k-point for the optics, 95 empty bands, spin-polarised): 1.9 min on 16 vCPUs (Intel Xeon).", "Together these used 2.2 vCPU-hours."]}}